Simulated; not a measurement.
{"formula": "Zn4TeSe3", "space_group": "P-43m", "property": "phonon spectrum", "method": {"name": "harmonic phonons by finite displacements in r²SCAN+rVV10", "program": "The DFT code for the forces and phonopy 4.13 for the interpolation, with our own scripts for the force constants and sums", "known_error": "In our tests of r²SCAN on insulators without moments, the highest optical frequency at Γ, without any longitudinal shift, was typically 1.3% from the measured one (91 crystals) and the entropy at 298 K 1.2% (62), with nine in ten within about 6 and 4%, but one soft polar mode was 30% too low."}, "notes": ["The force constants are from frozen waves at 5 distinct wavevectors, on a superlattice that is at least 16 Å across.", "The LO–TO splitting is from Born charges and ε∞ found by perturbation theory with r²SCAN.", "The optical frequencies at Γ are without the shift of the longitudinal modes.", "The sums over the modes are given whether or not the crystal survives to each temperature, and leave out anharmonicity and thermal expansion.", "An instability between the calculated wavevectors could be missed, as could a weak one to a uniform strain.", "The Debye temperature is that of a Debye spectrum with the same mean frequency, and can lie far from the usual one, which rests on the sound waves.", "The dispersion's lines are in the reciprocal axes of the conventional cell, and run from Γ up to the wave that doubles the primitive cell. A point with * is interpolated, which is least sure for the lowest branches, and can make a real mode imaginary. At ζ = 0 the longitudinal modes have their shift for that direction.", "The values leave out spin–orbit coupling.", "The remaining notes are on the crystal's structure and ground state.", "The gap in r²SCAN+rVV10 is typically 20 to 30% too narrow, by our tests.", "With spin–orbit coupling a gap in r²SCAN+rVV10 is usually too narrow, so it needn't be nearer the real one than the gap without."], "values": {"has_imaginary_modes": false, "highest_frequency_cm-1": 240, "optical_frequencies_at_gamma_cm-1": [65, 65, 65, 65, 65, 65, 183, 183, 183, 193, 193, 201, 201, 201, 201, 201, 201, 202, 206, 206, 206], "highest_longitudinal_frequency_at_gamma_cm-1": 240, "frequencies_at_zone_boundary_cm-1": {"R": [47, 47, 47, 51, 51, 52, 52, 52, 161, 161, 161, 175, 198, 198, 200, 200, 200, 204, 204, 204, 205, 205, 205, 208], "X": [54, 54, 59, 59, 79, 79, 85, 90, 108, 114, 169, 169, 174, 180, 198, 198, 202, 202, 202, 208, 216, 216, 227, 233], "M": [55, 55, 59, 60, 82, 82, 82, 85, 132, 135, 135, 145, 195, 195, 197, 198, 200, 202, 202, 204, 218, 218, 219, 220]}, "dispersion_cm-1": {"(ζ, 0, 0)": {"ζ = 0": [0, 0, 0, 65, 65, 65, 65, 65, 65, 183, 183, 183, 193, 193, 201, 201, 201, 201, 201, 202, 206, 206, 206, 240], "ζ = 1/8*": [17, 17, 30, 65, 65, 67, 67, 68, 69, 171, 180, 180, 191, 194, 200, 200, 202, 202, 202, 206, 207, 208, 208, 239], "ζ = 1/4*": [33, 33, 58, 66, 66, 71, 71, 76, 77, 153, 175, 175, 184, 189, 199, 199, 202, 202, 203, 207, 212, 212, 216, 237], "ζ = 3/8*": [46, 46, 63, 63, 76, 76, 80, 86, 88, 133, 171, 171, 178, 183, 198, 198, 202, 202, 202, 207, 215, 215, 224, 235], "ζ = 1/2": [54, 54, 59, 59, 79, 79, 85, 90, 108, 114, 169, 169, 174, 180, 198, 198, 202, 202, 202, 208, 216, 216, 227, 233]}, "(ζ, ζ, 0)": {"ζ = 0": [0, 0, 0, 65, 65, 65, 65, 65, 65, 183, 183, 183, 193, 193, 201, 201, 201, 201, 201, 202, 206, 206, 206, 240], "ζ = 1/8*": [16, 27, 45, 65, 67, 67, 68, 69, 74, 169, 170, 178, 191, 196, 200, 201, 201, 203, 203, 206, 208, 210, 210, 238], "ζ = 1/4*": [32, 52, 65, 70, 70, 74, 76, 83, 86, 149, 152, 170, 186, 196, 199, 200, 201, 202, 204, 206, 214, 215, 216, 231], "ζ = 3/8*": [47, 63, 63, 67, 72, 80, 80, 87, 113, 137, 140, 157, 190, 196, 199, 199, 200, 202, 204, 205, 217, 218, 218, 223], "ζ = 1/2": [55, 55, 59, 60, 82, 82, 82, 85, 132, 135, 135, 145, 195, 195, 197, 198, 200, 202, 202, 204, 218, 218, 219, 220]}, "(ζ, ζ, ζ)": {"ζ = 0": [0, 0, 0, 65, 65, 65, 65, 65, 65, 183, 183, 183, 193, 193, 201, 201, 201, 201, 201, 202, 206, 206, 206, 240], "ζ = 1/8*": [23, 23, 58, 65, 65, 65, 73, 74, 74, 167, 167, 170, 195, 195, 200, 200, 201, 202, 202, 206, 209, 211, 211, 236], "ζ = 1/4": [41, 41, 62, 62, 63, 80, 83, 83, 108, 150, 150, 157, 195, 195, 199, 199, 200, 202, 202, 205, 212, 215, 215, 229], "ζ = 3/8*": [48, 48, 55, 55, 56, 64, 67, 67, 144, 154, 154, 164, 198, 198, 199, 199, 200, 202, 202, 205, 209, 211, 211, 217], "ζ = 1/2": [47, 47, 47, 51, 51, 52, 52, 52, 161, 161, 161, 175, 198, 198, 200, 200, 200, 204, 204, 204, 205, 205, 205, 208]}}, "density_of_states": {"bin_width_cm-1": 20, "percent_of_modes": [0, 1, 9, 18, 6, 2, 3, 7, 4, 16, 30, 4]}, "mean_frequency_cm-1": 148, "mean_frequency_by_element_cm-1": {"Zn": 146, "Te": 126, "Se": 158}, "debye_temperature_of_the_mean_frequency_K": 284, "widest_gap_cm-1": 0, "zero_point_energy_meV_per_atom": 27.5, "vibrational_free_energy_meV_per_atom": {"50 K": 27, "100 K": 22, "200 K": -1, "298 K": -34, "600 K": -180, "1000 K": -433}, "vibrational_entropy_J_per_K_mol_atoms": {"50 K": 5.2, "100 K": 14.1, "200 K": 28.0, "298 K": 37.2, "600 K": 54.2, "1000 K": 66.8}, "isochoric_heat_capacity_J_per_K_mol_atoms": {"50 K": 8.7, "100 K": 17.0, "200 K": 22.4, "298 K": 23.7, "600 K": 24.6, "1000 K": 24.8}, "isochoric_specific_heat_at_298_K_J_per_g_K": 0.303, "mean_on_site_force_constant_N_per_m": {"Zn": 98, "Te": 151, "Se": 135}, "rms_displacement_along_one_axis_at_298_K_Å": {"Zn": 0.117, "Te": 0.1, "Se": 0.1}, "rms_displacement_along_one_axis_at_0_K_Å": {"Zn": 0.049, "Te": 0.038, "Se": 0.042}}, "structure": {"cell": {"a": 5.754}, "sites": [["Zn", "4e", 0.2591, 0.2591, 0.2591], ["Te", "1a", 0, 0, 0], ["Se", "3c", 0, 0.5, 0.5]], "relaxed_in": "r²SCAN+rVV10", "starting_structure": "an ordered model of a disordered alloy, made by putting other elements into a structure from the Materials Project or the Crystallography Open Database and relaxing it with the learned potential PET-OMat"}, "ground_state": {"method": "r²SCAN+rVV10", "program": "dft", "energy_above_hull_meV_per_atom": 20, "magnetic_order": "none"}, "notes_on_the_results": {"notes": ["The zone's boundary is listed only where a wave doubles the cell. The softest mode there has 47% of its kinetic energy on Te, 40% on Zn and 13% on Se. Te moves furthest.", "The spectrum has no gap wider than 6 cm⁻¹."]}, "run_times": {"this_property": ["r²SCAN+rVV10 single point, 5 runs (8 atoms, 128 k-points): 13 to 30 s each on 4 vCPUs (AMD EPYC), summing to 2.0 min.", "r²SCAN+rVV10 single point, 16 runs: from 16 s (16 atoms, 64 k-points) to 42 s (32 atoms, 32 k-points) on 16 vCPUs, summing to 6.6 min.", "r²SCAN DFPT permittivity and Born charges with their ground state (8 atoms, 5×5×5 k-mesh, 7×7×7 k-mesh for the density and further k-points of its own for the field's response): 69 s on 4 vCPUs (AMD EPYC).", "phonopy, phonon spectrum and thermal properties from given force constants (8 atoms): 2 s on 4 vCPUs (AMD EPYC).", "phonopy, phonon density of states from given force constants (8 atoms): 1 s on 4 vCPUs (Intel Xeon).", "phonopy, phonon dispersion from given force constants (8 atoms): 1 s on 4 vCPUs (Intel Xeon).", "Together these used 2.0 vCPU-hours."]}}